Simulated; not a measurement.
{"formula": "Ca2Ir3O8", "space_group": "R-3m", "property": "a calculation that gave no result", "of": {"calculation": "magnetocrystalline anisotropy", "settings": {"functional": "r2SCAN", "self-consistent": false}}, "method": {"name": "magnetocrystalline anisotropy, for the crystal as relaxed in r²SCAN", "program": "dft"}, "notes": ["The remaining notes are on the crystal's structure and ground state.", "Without a U, r²SCAN can turn an insulating oxide or halide with moments into a metal.", "r²SCAN can give a metal moments that are too large, or that the real one lacks, and can choose the wrong order."], "structure": {"cell": {"a": 6.268, "c": 14.942}, "sites": [["Ca", "6c", 0, 0, 0.354], ["Ir", "9d", 0.5, 0, 0.5], ["O", "6c", 0, 0, 0.1054], ["O", "18h", 0.1488, 0.8512, 0.235]], "relaxed_in": "r²SCAN", "starting_structure": "a calculated one, made by putting other elements into a structure from the Materials Project or the Crystallography Open Database and relaxing it with the learned potential PET-OMat"}, "ground_state": {"method": "r²SCAN", "program": "dft", "energy_above_hull_meV_per_atom": 56, "magnetic_order": "ferromagnetic"}, "notes_on_the_results": {"notes": ["The anisotropy is not settled, since the spins' response to spin–orbit coupling could not be solved.", "The remaining notes are on the crystal's structure and ground state.", "Spin–orbit coupling takes the ground state's density of states at the Fermi level from 0.23 to 0.43 per eV per atom."]}, "run_times": {"this_calculation": ["r²SCAN single point with force-theorem magnetic anisotropy, stopped by an error (13 atoms, 6×6×6 k-mesh, spin-polarised): 30 s on 16 vCPUs (AMD EPYC)."]}}